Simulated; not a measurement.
{"material": "ZrO2 with Ti on 12.5% of the cation sites, as a (001) film at -2% biaxial strain", "wanted": "its permittivity, stiffness and piezoelectric constants", "series": ["ZrO2 with n Ti on cation sites, in a cell of 32 formula units, as a (001) film at -2% strain: the number n changes", "Fluorite oxides with 4 Ti on cation sites, in a cell of 32 formula units, as a (001) film at -2% strain: the host changes", "ZrO2 with 4 X on cation sites, in a cell of 32 formula units, as a (001) film at -2% strain: the element X changes", "ZrO2 with 4 Ti on cation sites, in a cell of 32 formula units, as a (001) film: the strain changes"], "method": "Plane-wave PAW DFT in our DFT code, at 0 K, in a neutral periodic cell of 32 formula units, Zr28Ti4O64, with a smooth cutoff centred at 570 eV (510 in HSE06). Structures were searched with the learned potential PET-MAD, and relaxed on the forces of r²SCAN+rVV10. The cations are in one fixed quasi-random arrangement. The search for the tetragonal phase leans against forms in which Hf and Zr lose their eighth bond, so such a form can lie lower. The film is a bulk cell with no surfaces, whose plane is held at this strain from the same composition's stress-free polar phase (positive is tensile). It can stretch and shear out of that plane. The other phases are clamped to that plane, each in the lowest of the orientations that fit it best. One that wasn't found may last in an orientation that fits less well. Values in r²SCAN, PBEsol and LDA are each relaxed again in that functional, on its own lattice. Gaps are between the last filled and the first empty level on four k-points that include Γ, after a search for lower electronic states, and HSE06's are on the r²SCAN+rVV10 structures. Optical permittivities and Born charges are by perturbation theory, on k-points that our DFT code refines. The ions' harmonic response, the stiffness and the Berry phases are by finite differences on the k-point (¼, ¼, ¼).", "definitions": "Permittivities are relative and at fixed strain, stiffnesses are at fixed field, and piezoelectric constants are the proper ones. All are those of one domain, with no part from moving walls, hopping defects or a change of phase. Axes 1, 2 and 3 are x, y and z, which lie along or near each cell's a, b and c. In the polar phase a is the long axis, and c points along the polarisation as counted from the fluorite structure. The tetragonal phase has a cell like the fluorite's, and its fourfold axis is that of its largest shift, which is usually a. d33f is along the normal of the film, with the plane across it clamped. A mean is a third of the trace. Stiffnesses are the slopes of the stress in the strained state, and C13 is that of σ3. The effective polar frequency is that at which one vibration with all the Born charges' strength would give the ions' part of the permittivity. The shifts are means along axis 3, for a field or a strain along it, and linearity is tested only there. Coordinations are Hoppe's effective ones.", "known_errors": ["Mean errors of r²SCAN+rVV10 against measurements at room temperature, with marks that were set beforehand: monoclinic and polar fluorites' static permittivity, 17% on 4 values (mark 25%); bulk yttria-stabilised zirconia's static permittivity, 21% on 4 values (mark 20%) and 44% on 1 change with doping, which misses; doped tetragonal and cubic films' static permittivity, 41% on 6 values (mark 25%), which misses; yttria-stabilised zirconia's optical permittivity, 9% on 1 value (mark 10%).", "For HfO2 and its alloys alone, the sizes were off by these amounts: static permittivity −31 to +145% (8 values).", "For ZrO2 and its alloys alone, the sizes were off by these amounts: static permittivity −11 to +27% (6 values); optical permittivity +9% (1 value).", "Laboratories differ by up to about half on these permittivities. Stiffnesses, piezoelectric constants, strained films and uncompensated vacancies weren't checked against measurements.", "Against denser k-meshes, in one or two doped cells, the semilocal permittivities, stiffnesses and e33 moved by 0.2% at most, and the shears' e by under 2%, but the one k-point splits tetragonal HfO2's two equal principal values by up to 6%.", "In 16 polar cells VASP, along our DFT code's patterns of shifts, differed on average by 2.9% in the ions' part of ε33, 3.7% in e33 and 0.6% in C33.", "In 3 doped hafnias, the standard deviation between two or three quasi-random arrangements was 0 to 2% in the monoclinic phase's mean static permittivity, 1 to 5% in the polar one's, 18 to 39% in the tetragonal one's and 7 to 43% in e33.", "In 5 doped zirconias, the standard deviation between two or three quasi-random arrangements was 0 to 1% in the monoclinic phase's mean static permittivity, 1 to 10% in the polar one's, 2 to 7% in the tetragonal one's and 3 to 32% in e33."], "doubts": ["Some of these results are doubtful; see the notes after them."], "phases": {"polar orthorhombic (Pca2₁)": {"mean_static_permittivity": {"r²SCAN+rVV10": 27.0, "r²SCAN": 28.9, "PBEsol": 28.1, "LDA": 25.9}, "static_permittivity_normal_to_the_film": {"r²SCAN+rVV10": 30.3, "r²SCAN": 33.4, "PBEsol": 30.3, "LDA": 27.6}, "static_permittivity_11_22_33": {"r²SCAN+rVV10": [23.1, 27.7, 30.3], "r²SCAN": [23.9, 29.4, 33.4], "PBEsol": [24.4, 29.7, 30.3], "LDA": [22.6, 27.6, 27.6]}, "mean_optical_permittivity": {"r²SCAN+rVV10": 5.31, "r²SCAN": 5.28, "PBEsol": 5.8, "LDA": 5.79}, "e33_C_per_m2": {"r²SCAN+rVV10": -1.15, "r²SCAN": -1.44, "PBEsol": -0.97, "LDA": -1.15}, "e31_C_per_m2": {"r²SCAN+rVV10": -1.68, "r²SCAN": -2.7, "PBEsol": -1.39, "LDA": -0.88}, "e32_C_per_m2": {"r²SCAN+rVV10": -2.49, "r²SCAN": -2.83, "PBEsol": -2.24, "LDA": -2.06}, "e15_C_per_m2": {"r²SCAN+rVV10": -0.23, "r²SCAN": -0.38, "PBEsol": -0.2, "LDA": -0.09}, "e24_C_per_m2": {"r²SCAN+rVV10": 0.95, "r²SCAN": 0.89, "PBEsol": 1.02, "LDA": 1.04}, "d33f_pm_per_V": {"r²SCAN+rVV10": -2.98, "r²SCAN": -3.91, "PBEsol": -2.54, "LDA": -2.85}, "C11_C22_C33_GPa": {"r²SCAN+rVV10": [419, 382, 394], "r²SCAN": [363, 373, 385], "PBEsol": [412, 372, 384], "LDA": [454, 395, 405]}, "C23_C13_C12_GPa": {"r²SCAN+rVV10": [140, 120, 179], "r²SCAN": [129, 93, 148], "PBEsol": [140, 124, 180], "LDA": [151, 145, 207]}, "C44_C55_C66_GPa": {"r²SCAN+rVV10": [87, 94, 140], "r²SCAN": [84, 83, 132], "PBEsol": [80, 89, 135], "LDA": [85, 98, 145]}, "gap_eV": {"r²SCAN+rVV10": 3.37, "r²SCAN": 3.35, "PBEsol": 2.98, "LDA": 3.0, "HSE06": 4.63}, "lattice_constants_A": {"r²SCAN+rVV10": [5.155, 4.916, 5.112], "r²SCAN": [5.189, 4.929, 5.121], "PBEsol": [5.136, 4.907, 5.103], "LDA": [5.082, 4.872, 5.068]}, "what_explains_them_in_r²SCAN+rVV10": {"angles_deg": [90.3, 89.9, 90.0], "volume_per_cation_site_A3": 32.39, "density_g_per_cm3": 6.039, "by_element": {"Ti": {"coordination": 6.3, "bond_A": 2.018, "bader_charge_e": 2.35, "mean_born_charge_e": 5.28, "shift_against_O_pm_per_MV_per_cm": 1.09, "shift_against_O_pm_per_percent_of_strain": -0.84}, "Zr": {"coordination": 6.8, "bond_A": 2.127, "bader_charge_e": 2.68, "mean_born_charge_e": 5.42, "shift_against_O_pm_per_MV_per_cm": 0.97, "shift_against_O_pm_per_percent_of_strain": -0.95}, "O": {"coordination": 3.4, "bond_A": 2.108, "bader_charge_e": -1.32, "mean_born_charge_e": -2.7}}, "mean_stress_in_the_plane_GPa": -8.8, "anions'_mean_polar_shift_A": 0.305, "effective_polar_frequency_per_cm": 308, "ions'_part_of_the_permittivity_33": {"linear": 25.1, "between fields of ±1 MV/cm": 25.1}, "with_the_ions_clamped": {"e33_C_per_m2": 0.7, "C33_GPa": 436}, "ions'_part_of_e33_C_per_m2": {"linear": -1.86, "between strains of ±0.5%": -1.86}}}, "tetragonal (P4₂/nmc)": {"orientation": "It has its fourfold axis in the film's plane.", "mean_static_permittivity": {"r²SCAN+rVV10": 45.6, "r²SCAN": 46.2, "PBEsol": 51.0, "LDA": 40.5}, "static_permittivity_normal_to_the_film": {"r²SCAN+rVV10": 66.2, "r²SCAN": 67.4, "PBEsol": 74.7, "LDA": 51.0}, "static_permittivity's_principal_values": {"r²SCAN+rVV10": [19.2, 49.8, 67.7], "r²SCAN": [19.3, 50.0, 69.3], "PBEsol": [20.7, 55.8, 76.4], "LDA": [21.6, 47.1, 52.7]}, "mean_optical_permittivity": {"r²SCAN+rVV10": 5.26, "r²SCAN": 5.22, "PBEsol": 5.76, "LDA": 5.8}, "gap_eV": {"r²SCAN+rVV10": 3.54, "r²SCAN": 3.58, "PBEsol": 3.12, "LDA": 2.95, "HSE06": 4.83}, "lattice_constants_A": {"r²SCAN+rVV10": [5.155, 4.916, 5.126], "r²SCAN": [5.189, 4.929, 5.14], "PBEsol": [5.136, 4.907, 5.115], "LDA": [5.082, 4.872, 5.062]}, "share_of_Hf_and_Zr_with_eight_bonds_of_those_that_vacancies_allow": {"r²SCAN+rVV10": 0.86, "r²SCAN": 0.79, "PBEsol": 0.86, "LDA": 0.96}, "what_explains_them_in_r²SCAN+rVV10": {"angles_deg": [90.2, 89.6, 90.0], "volume_per_cation_site_A3": 32.48, "density_g_per_cm3": 6.023, "by_element": {"Ti": {"coordination": 4.9, "bond_A": 1.913, "bader_charge_e": 2.34, "mean_born_charge_e": 5.37, "shift_against_O_pm_per_MV_per_cm": 2.35}, "Zr": {"coordination": 6.7, "bond_A": 2.133, "bader_charge_e": 2.69, "mean_born_charge_e": 5.49, "shift_against_O_pm_per_MV_per_cm": 2.37}, "O": {"coordination": 3.2, "bond_A": 2.099, "bader_charge_e": -1.33, "mean_born_charge_e": -2.74}}, "mean_stress_in_the_plane_GPa": -9.3, "anions'_mean_tetragonal_shift_along_a_b_c_A": [0.29, 0.01, 0.05], "effective_polar_frequency_per_cm": 228, "ions'_part_of_the_permittivity_33": {"linear": 60.7, "between fields of ±1 MV/cm": 61.1}}}, "monoclinic (P2₁/c)": {"orientation": "It has its long axis (when stress-free) along the film's normal and its twofold axis in the film's plane.", "mean_static_permittivity": {"r²SCAN+rVV10": 21.3, "r²SCAN": 21.8, "PBEsol": 21.9, "LDA": 20.6}, "static_permittivity_normal_to_the_film": {"r²SCAN+rVV10": 17.2, "r²SCAN": 17.5, "PBEsol": 17.5, "LDA": 16.6}, "static_permittivity's_principal_values": {"r²SCAN+rVV10": [16.8, 23.2, 24.0], "r²SCAN": [16.9, 23.9, 24.7], "PBEsol": [17.2, 23.8, 24.6], "LDA": [16.4, 22.1, 23.2]}, "mean_optical_permittivity": {"r²SCAN+rVV10": 5.16, "r²SCAN": 5.12, "PBEsol": 5.6, "LDA": 5.6}, "gap_eV": {"r²SCAN+rVV10": 3.5, "r²SCAN": 3.48, "PBEsol": 3.05, "LDA": 3.06, "HSE06": 4.72}, "lattice_constants_A": {"r²SCAN+rVV10": [5.155, 4.916, 5.317], "r²SCAN": [5.189, 4.929, 5.339], "PBEsol": [5.136, 4.907, 5.328], "LDA": [5.082, 4.872, 5.282]}, "what_explains_them_in_r²SCAN+rVV10": {"angles_deg": [97.8, 89.9, 90.0], "volume_per_cation_site_A3": 33.38, "density_g_per_cm3": 5.861, "by_element": {"Ti": {"coordination": 6.0, "bond_A": 2.005, "bader_charge_e": 2.35, "mean_born_charge_e": 5.24, "shift_against_O_pm_per_MV_per_cm": 0.59}, "Zr": {"coordination": 6.7, "bond_A": 2.121, "bader_charge_e": 2.68, "mean_born_charge_e": 5.36, "shift_against_O_pm_per_MV_per_cm": 0.46}, "O": {"coordination": 3.3, "bond_A": 2.104, "bader_charge_e": -1.32, "mean_born_charge_e": -2.67}}, "mean_stress_in_the_plane_GPa": -8.2, "effective_polar_frequency_per_cm": 353, "ions'_part_of_the_permittivity_33": {"linear": 12.3, "between fields of ±1 MV/cm": 12.4}}}}, "changes": {"from": "ZrO2 with Ti on 12.5% of the cation sites, as a (001) film at 0% biaxial strain", "the polar phase's static permittivity normal to the film": {"r²SCAN+rVV10": -6.0, "r²SCAN": -4.3, "PBEsol": -5.6, "LDA": -2.6, "methods_agree_on_the_sign": "yes"}, "the polar phase's e33, in C/m²": {"r²SCAN+rVV10": 1.72, "r²SCAN": 0.86, "PBEsol": 1.59, "LDA": 1.07, "methods_agree_on_the_sign": "yes"}, "the polar phase's d33 with its plane clamped, in pm/V": {"r²SCAN+rVV10": 5.83, "r²SCAN": 2.54, "PBEsol": 5.55, "LDA": 3.43, "methods_agree_on_the_sign": "yes"}, "the tetragonal phase's static permittivity normal to the film, with its fourfold axis in the film's plane": {"r²SCAN+rVV10": 0.4, "r²SCAN": 9.0, "PBEsol": 19.4, "LDA": -19.1, "methods_agree_on_the_sign": "no", "note": "In at least one method the other case's tetragonal cell is far from its pure phase."}, "the monoclinic phase's static permittivity normal to the film, with its long axis (when stress-free) along the film's normal and its twofold axis in the film's plane": {"r²SCAN+rVV10": -0.7, "r²SCAN": -0.8, "PBEsol": -0.8, "LDA": -0.6, "methods_agree_on_the_sign": "yes"}}, "r²SCAN+rVV10_structure_of_the_polar_phase": {"cell_A": [[10.31, 0.0, 0.0], [0.0, 9.833, 0.0], [0.014, -0.047, 10.224]], "fractional_positions": {"Ti": "0.9814 0.9925 0.9992; 0.7681 0.4906 0.7504; 0.4803 0.4930 0.4981; 0.5171 0.2606 0.2554", "Zr": "0.9831 0.9910 0.5001; 0.0149 0.7605 0.7517; 0.0151 0.7607 0.2481; 0.9819 0.4887 0.9977; 0.9834 0.4910 0.5036; 0.0132 0.2580 0.7498; 0.0153 0.2602 0.2513; 0.7664 0.9890 0.7508; 0.7649 0.9952 0.2463; 0.7372 0.7575 0.9990; 0.7351 0.7549 0.4973; 0.7638 0.4883 0.2529; 0.7319 0.2592 0.0027; 0.7312 0.2655 0.5039; 0.4872 0.9917 0.9970; 0.4862 0.9921 0.4999; 0.5149 0.7528 0.7466; 0.5155 0.7586 0.2490; 0.4846 0.4861 0.0048; 0.5193 0.2645 0.7511; 0.2661 0.9901 0.7512; 0.2659 0.9928 0.2460; 0.2329 0.7607 0.0010; 0.2353 0.7592 0.4969; 0.2673 0.4901 0.7492; 0.2692 0.4870 0.2522; 0.2337 0.2561 0.9987; 0.2377 0.2616 0.4995", "O": "0.8692 0.8526 0.8746; 0.8817 0.8526 0.6234; 0.8664 0.8549 0.3722; 0.8862 0.8586 0.1195; 0.9311 0.5837 0.8116; 0.8127 0.5864 0.5733; 0.9342 0.5889 0.3206; 0.8144 0.5865 0.0705; 0.8627 0.3565 0.8716; 0.8797 0.3560 0.6278; 0.8683 0.3534 0.3765; 0.8809 0.3503 0.1244; 0.9372 0.0851 0.8232; 0.8146 0.0908 0.5705; 0.9330 0.0895 0.3171; 0.8188 0.0834 0.0591; 0.6188 0.8875 0.8711; 0.6319 0.8905 0.6215; 0.6180 0.9004 0.3711; 0.6340 0.8949 0.1215; 0.6891 0.6492 0.8075; 0.5599 0.6510 0.5559; 0.6865 0.6643 0.3129; 0.5653 0.6609 0.0649; 0.6220 0.3986 0.8779; 0.6365 0.4035 0.6325; 0.6099 0.3994 0.3821; 0.6280 0.3943 0.1321; 0.6828 0.1580 0.8228; 0.5670 0.1629 0.5706; 0.6813 0.1722 0.3112; 0.5641 0.1618 0.0753; 0.3682 0.8508 0.8726; 0.3829 0.8509 0.6222; 0.3694 0.8607 0.3720; 0.3832 0.8536 0.1228; 0.4354 0.5853 0.8188; 0.3177 0.5837 0.5607; 0.4363 0.5884 0.3252; 0.3150 0.5850 0.0695; 0.3688 0.3515 0.8762; 0.3887 0.3593 0.6214; 0.3744 0.3534 0.3758; 0.3852 0.3450 0.1314; 0.4376 0.0871 0.8143; 0.3155 0.0876 0.5643; 0.4390 0.1017 0.3111; 0.3131 0.0830 0.0594; 0.1138 0.9015 0.8805; 0.1317 0.8973 0.6256; 0.1186 0.8984 0.3740; 0.1299 0.8983 0.1238; 0.1849 0.6637 0.8152; 0.0666 0.6635 0.5657; 0.1872 0.6644 0.3121; 0.0637 0.6606 0.0641; 0.1177 0.3960 0.8740; 0.1327 0.3968 0.6250; 0.1197 0.3985 0.3754; 0.1309 0.3911 0.1237; 0.1875 0.1654 0.8109; 0.0640 0.1648 0.5635; 0.1864 0.1652 0.3127; 0.0607 0.1494 0.0601"}}, "notes_on_the_results": {"doubts": ["In r²SCAN the tetragonal cell has distorted with the cell's own period, and only 79% of the Hf and Zr that could have eight bonds keep them. That can halve its permittivity. The other methods are in a less distorted form."]}, "run_times": ["one phase's search with PET-MAD, and its r²SCAN+rVV10 relaxations in our DFT code, 3 runs (96 atoms): 205 to 530 s each on 4 vCPUs (AMD EPYC).", "one phase's search with PET-MAD, and its r²SCAN+rVV10 relaxations in our DFT code, 3 runs (96 atoms): 199 to 430 s each on 8 vCPUs (AMD EPYC, Intel Xeon).", "one phase's r²SCAN+rVV10 relaxations in our DFT code as a clamped film, with starts and steps from PET-MAD, 3 runs (96 atoms): 105 to 359 s each on 8 vCPUs (AMD EPYC, Intel Xeon).", "r²SCAN+rVV10 relaxations and responses to fields and strains, for 3 phases, in our DFT code (96 atoms): 2,774 s on 16 vCPUs (Intel Xeon).", "the phases relaxed again in r²SCAN, in our DFT code, with steps from PET-MAD (96 atoms): 269 s on 8 vCPUs (Intel Xeon).", "r²SCAN relaxations and responses to fields and strains, for 3 phases, in our DFT code (96 atoms): 2,908 s on 16 vCPUs (Intel Xeon).", "the phases relaxed again in PBEsol, in our DFT code, with steps from PET-MAD (96 atoms): 280 s on 8 vCPUs (Intel Xeon).", "PBEsol relaxations and responses to fields and strains, for 3 phases, in our DFT code (96 atoms): 1,007 s on 16 vCPUs (AMD EPYC).", "the phases relaxed again in LDA, in our DFT code, with steps from PET-MAD (96 atoms): 421 s on 8 vCPUs (Intel Xeon).", "LDA relaxations and responses to fields and strains, for 3 phases, in our DFT code (96 atoms): 1,889 s on 16 vCPUs (Intel Xeon).", "HSE06 single points in our DFT code, with a search for lower electronic states (96 atoms): 24 s on one H100."]}